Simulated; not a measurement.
{"formula": "Nb3Ge", "space_group": "Pm-3n", "property": "sound speeds, the Debye temperature, and rough estimates of the thermal conductivity", "method": {"name": "Christoffel's equation for sound, starting from the crystal as relaxed in PBEsol", "program": "dft", "run_in": "PBEsol", "by_quantity": ["Debye temperature, longitudinal speed of sound, transverse speed of sound: PBEsol, from the elastic constants"], "in_general": "The elastic constants, from strained cells in the ground state's own method, give the speeds and the Debye temperature. Cahill's model gives the conductivity of a glass, and Slack's formula a rough one for the crystal, with no scattering calculated and the anharmonicity guessed from Poisson's ratio. In our test on 51 measured crystals, with r²SCAN's elastic constants, Slack's was typically off by a factor of 2.6, either way. The ground state's own program gives the stresses. Our own scripts fit the elastic constants to them, and apply the published formulas."}, "structure": {"cell": {"a": 5.105}, "sites": [["Nb", "6c", 0.25, 0, 0.5], ["Ge", "2a", 0, 0, 0]], "relaxed_in": "PBEsol", "starting_structure": "a calculated one from the Materials Project"}, "values": {"longitudinal_sound_speed_of_a_polycrystal_in_km/s": 5.61, "shear_sound_speed_of_a_polycrystal_in_km/s": 2.75, "Debye_mean_of_the_sound_speeds_in_km/s": 3.08, "highest_sound_speed_in_any_direction_in_km/s": 5.64, "lowest_sound_speed_in_any_direction_in_km/s": 2.72, "acoustic_impedance_of_a_polycrystal_in_MRayl": 49.3, "Debye_temperature_from_the_elastic_constants_in_K": 360, "least_lattice_thermal_conductivity_at_300_K_by_Cahill's_model_in_W/(m_K)": 0.85, "lattice_thermal_conductivity_at_300_K_by_Slack's_formula_in_W/(m_K)": null}, "notes_on_the_results": {"notes": ["Sound, from the elastic constants by the DFT code's PBEsol: in a polycrystal 5.61 km/s lengthwise and 2.75 in shear, from a bulk modulus of 188 GPa, a shear modulus of 66.2 GPa and a density of 8.77 g/cm³. Its acoustic impedance is 49.3 MRayl.", "The three waves' speeds in km/s are 5.64, 2.72 and 2.72 along a. Over all directions they range from 2.72 to 5.64.", "Debye temperature: 360 K, from a mean speed of 3.08 km/s, which is over the single crystal's directions and weights the slowest waves most.", "Cahill's model gives 0.85 W/(m K) at 300 K for the conductivity that its lattice would have as a glass, which is roughly the least that it could have.", "In PBEsol it is a metal, whose electrons carry and scatter heat, so Slack's estimate is left out."]}, "run_times": {"this_calculation": ["PBEsol relaxation in a fixed cell for the elastic constants, 2 runs (8 atoms, 13×13×13 k-mesh): 94 s (5 steps) and 2.0 min (7 steps) on 16 vCPUs (Intel Xeon)."]}}